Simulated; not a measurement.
{"formula": "(H3O)SbF6", "space_group": "I2_13", "property": "refractive index and optical absorption", "method": {"name": "r²SCAN+rVV10 by independent particles, moved to HSE06's gap, without excitons, local fields, phonons or spin–orbit coupling", "program": "dft", "known_error": "In our tests on three crystals of molecules or rare-gas atoms the refractive index was 6 to 9% too high, partly because their relaxed cells are denser than the measured ones."}, "notes": ["If p, d or f levels of Sb form a band edge, spin–orbit coupling mixes them, which can brighten a weak or forbidden transition, though not one that parity forbids.", "The onsets rest on HSE06's gap, which is too narrow in such crystals, and leave out excitons, which lower a real edge and so take back much of that error, or reverse it. In our two tests, that gap lay 0.3 and 0.4 eV above the measured edge of absorption.", "The remaining notes are on the crystal's structure and ground state.", "In a crystal of molecules, the gap in r²SCAN+rVV10 was typically 35 to 45% narrower than by G₀W₀ in our tests."], "values": {"refractive_index_at_long_wavelengths": 1.42, "electronic_permittivity": 2.02, "refractive_index_at_589_nm": 1.43, "abbe_number": 90, "onset_of_direct_absorption_at_1_per_μm_eV": 7.8, "onset_above_band_gap_eV": 0.35, "onset_of_direct_absorption_at_10_per_μm_eV": 8.29, "direct_absorption_at_589_nm_per_μm": 0, "efficiency_of_an_ideal_solar_cell_0.5_μm_thick_by_direct_absorption_percent": 0.0}, "structure": {"cell": {"a": 9.943}, "sites": [["Sb", "8a", 0.2489, 0.2489, 0.2489], ["O", "8a", -0.0059, -0.0059, -0.0059], ["H", "24c", 0.0459, 0.4465, 0.9247], ["F", "24c", 0.1032, 0.1492, 0.3144], ["F", "24c", 0.1008, 0.3576, 0.8038]], "relaxed_in": "r²SCAN+rVV10", "starting_structure": "a measured one from the Crystallography Open Database"}, "ground_state": {"method": "r²SCAN+rVV10", "program": "dft", "energy_above_hull_meV_per_atom": 0, "magnetic_order": "none"}, "notes_on_the_results": {"notes": ["Every transition is moved up by 1.55 eV, which makes the least direct gap 7.64 eV, as in HSE06. The band gap in HSE06 is 7.45 eV, and without phonons nothing is absorbed between the two.", "The transition across r²SCAN+rVV10's least direct gap, at Γ, is forbidden or nearly so: its Kane energy 2|p|²/m is under 0.01 eV. The first transition at that point whose mean Kane energy is 1 eV or more lies 0.48 eV higher.", "Up to 15 eV, the mean ε₂, smoothed by 0.1 eV, has peaks of 1.5 at 9.1 eV, 2.5 at 12.0 eV and 1.8 at 14.0 eV.", "The remaining notes are on the crystal's structure and ground state.", "Its volume ends 5% smaller than in the measured structure from which it began. The calculation leaves out thermal and zero-point expansion."]}, "run_times": {"this_property": ["HSE06 single point with band energies (44 atoms, 3×3×3 k-mesh, bands at 3 k-points): 93 s on 16 vCPUs (Intel Xeon).", "r²SCAN+rVV10 single point with independent-particle optics (44 atoms, 32 k-points, 253 bands, k·p interpolation between the k-points): 2.8 min on 4 vCPUs (Intel Xeon).", "r²SCAN+rVV10 single point with independent-particle optics (44 atoms, 32 k-points, 1 k-point for the optics, 81 empty bands): 1.9 min on 4 vCPUs (Intel Xeon).", "Together these used 43 vCPU-minutes."]}}